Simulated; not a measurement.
{"property": "core-level binding energies and their shifts (XPS)", "surface": "Ru(0001), with a full layer of H in fcc hollows", "species": "SiCl2 (silicon dichloride), adsorbed whole. Its Si is bonded to 1 H and 3 Ru of the surface. Within the slab 2 Ru–H bonds opened.", "structure_from": "r²SCAN+rVV10 in our DFT code relaxed it, after a search with a learned potential. It's the lowest structure found in which the adsorbate stays whole, and its reactions, which may lead lower, weren't searched for. In that functional it lies at -2.46 eV from the clean slab and the free adsorbate.", "series": ["Core levels after adsorption of SiCl2 on Ru(0001), changing how the surface is ended"], "slab": "The slab was cut from the bulk crystal, with 4 atomic layers. The lowest 2 are held at the bulk's places. Here its cell has 64 Ru, 16 H, Si and 2 Cl in all, on 1.01 nm², which makes 0.99 of the added species per nm².", "definition": "A binding energy is the energy that takes one electron out of that atom's core shell, with the other electrons relaxed and the nuclei held, as in the main line of an X-ray photoelectron spectrum (XPS). It counts from the Fermi level. For a shift from a gas, the clean face's work function is added. A shift is this line less the other, so that a positive one is a higher binding energy. Its initial-state part is the change in the depth of the shell's Kohn–Sham level without a hole, and its final-state part is the rest, which is negative where the hole is better screened. Satellites, multiplets and vibrations are left out.", "method": "Plane-wave PAW DFT in VASP 6.6.1, in r²SCAN, RPBE and PBEsol, all on that one structure, with a cutoff of 450 eV, real-space projectors, Gaussian smearing of 0.15 eV, a shifted 3×3 mesh, and the Coulomb kernel cut off across the vacuum. The PAW files are Ru, H, Si_GW and Cl_GW. Each energy is the difference of two self-consistent total energies, with and without the hole (ΔSCF). The hole is spherical and has no spin, and the rest of the core is frozen. The runs have no spin. The electron goes to the Fermi level. Our own classical correction, for a charge and its mirror image with the calculated dipole, takes out the repulsion of the hole's periodic images. Charges are Bader's, from critic2, and count the hole's own. They're only a rough guide to a shift, since a hole makes its atom's basin swell, and the border between two atoms of one element moves easily. So a species' gain of Bader electrons overstates what the hole draws from the slab, most of all where its atom is bonded to the surface. A bond here is a distance within about 0.4 Å of the sum of two covalent radii.", "scale": "The calculation gives only differences, so each functional is made to match one measured line of each element, which no shift depends on: Si 2p3/2 at 107.1 eV in SiH4 gas (our estimate from the 107.3 eV that Ozaki et al., 2016 give for Si 2p, which we take for the doublet's centre); Cl 2p3/2 at 207.39 eV in HCl gas (as given by Beach, 1985); Ru 3d5/2 at 280 eV from the Fermi level in ruthenium (as given by the X-Ray Data Booklet).", "known_errors": "Our lab check was on faces of metals, clean and with atoms or small molecules. r²SCAN missed 19 measured shifts of the substrate's own top atoms by 0.07 eV on average, or 20% of their mean size (RPBE by 0.06 eV and PBEsol by 0.06 eV), and by 0.1 at most, and had the right sign in 15 of the 15 of 0.2 eV or more. It missed 34 binding energies by 0.20 eV on average, or 0.05% (RPBE by 0.26 eV and PBEsol by 0.27 eV), and by 0.7 at most. In a change of those from one species or surface to another it missed by 0.29 eV, or 23% of the changes' mean size. That met our own marks. It had no case like this one, with such a species on this sort of substrate, so these values' errors may be larger. On the molecules by which we chose the PAW files, r²SCAN's shifts differed on average from those of all-electron PySCF, whose whole core relaxes, by 0.18 eV for Si (7%; 6 molecules; 0.11 eV in the final-state part alone), 0.09 eV for Cl (3%; 7 molecules; 0.03 eV in the final-state part alone) and 0.34 eV for Ru (5%; 3 molecules; 0.07 eV in the final-state part alone). In tests on Al, Cu or Ru, a line moved by 0.02 eV on average and 0.07 at most with the holes twice as far apart, at the same coverage (6 holes, in PBEsol); by 0.01 eV on average and 0.02 at most with a finer k-mesh (6 holes, in PBEsol); by 0.04 eV on average and 0.14 at most with a cutoff of 600 eV and exact projectors (6 holes, in r²SCAN). At the top of a tall species the holes' distance moved one by 0.11 eV. No thicker slab of a metal was tested. No shift of a surface species from a free molecule was checked against measurements, and such a one also has the error of the face's vacuum level. The lines are for this coverage, and include the field of the species in the other cells. In three PBEsol tests outside metals, a quarter of the coverage moved a line by 0.14 to 0.37 eV, or 14 to 27% of the species' change to the vacuum level. A line also depends on its structure: bonds 0.02 Å shorter moved one molecule's Hf 4f by 0.22 eV.", "substrate": {"about": "Its own lines are of a hole in a supercell of 96 atoms of the bulk crystal, at the slab's calculated lattice. The scales' crystals have lattices of their own, so even a pure metal's line can differ a little from the one that sets its scale.", "binding_energy_eV": {"Ru 3d5/2": {"r²SCAN": 279.99, "RPBE": 280.0, "PBEsol": 279.99}}, "clean_face's_work_function_eV": {"r²SCAN": 5.0, "RPBE": 4.84, "PBEsol": 5.03}, "work_function_with_the_species_in_r²SCAN_eV": 5.25}, "lines": [{"line": "Si 2p3/2", "atom": "Si1", "which_is": "Si in SiCl2, bonded to H and 2 Cl, and to 3 Ru of the surface", "atoms_like_it_with_itself": 1, "bond_lengths_ang": {"H": [1.69], "Cl": [2.07, 2.07], "surface Ru": [2.32, 2.49, 2.97]}, "height_over_the_clean_face's_outermost_heavy_atom_ang": 2.1, "binding_energy_eV": {"r²SCAN": 100.93, "RPBE": 100.89, "PBEsol": 100.92}, "shifts": [{"from": "free SiCl2's Si bonded to 2 Cl", "eV": {"r²SCAN": -3.3, "RPBE": -3.35, "PBEsol": -3.28}, "initial-state_part_in_r²SCAN_eV": 0.13, "final-state_part_in_r²SCAN_eV": -3.43}], "in_r²SCAN": {"bader_charge_without_and_with_the_hole_e": [2.04, 1.12], "species'_gain_of_bader_electrons_with_the_hole": 1.18, "correction_for_the_hole's_images_already_included_eV": -0.01}}, {"line": "Cl 2p3/2", "atom": "Cl2", "which_is": "Cl in SiCl2, bonded to Si", "atoms_like_it_with_itself": 2, "bond_lengths_ang": {"Si": [2.07]}, "height_over_the_clean_face's_outermost_heavy_atom_ang": 3.5, "binding_energy_eV": {"r²SCAN": 198.87, "RPBE": 198.87, "PBEsol": 198.87}, "shifts": [{"from": "free SiCl2's Cl bonded to Si", "eV": {"r²SCAN": -2.26, "RPBE": -2.35, "PBEsol": -2.25}, "initial-state_part_in_r²SCAN_eV": -0.22, "final-state_part_in_r²SCAN_eV": -2.04}], "in_r²SCAN": {"bader_charge_without_and_with_the_hole_e": [-0.73, -0.05], "species'_gain_of_bader_electrons_with_the_hole": 0.66, "range_of_the_like_atoms'_initial-state_shifts_from_this_one_eV": [0.0, 0.18], "correction_for_the_hole's_images_already_included_eV": -0.1}}, {"line": "Ru 3d5/2", "atom": "Ru3", "which_is": "surface Ru bonded to 3 H and 9 Ru, and to Si of the species", "atoms_like_it_with_itself": 1, "bond_lengths_ang": {"H": [1.68, 1.83, 1.84], "Ru": "2.69 to 2.78", "species Si": [2.49]}, "height_over_the_clean_face's_outermost_heavy_atom_ang": 0.2, "binding_energy_eV": {"r²SCAN": 280.02, "RPBE": 280.01, "PBEsol": 279.97}, "shifts": [{"from": "the substrate's own line", "eV": {"r²SCAN": 0.03, "RPBE": 0.02, "PBEsol": -0.02}, "initial-state_part_in_r²SCAN_eV": -0.06, "final-state_part_in_r²SCAN_eV": 0.09}], "in_r²SCAN": {"bader_charge_without_and_with_the_hole_e": [0.1, -0.2], "correction_for_the_hole's_images_already_included_eV": 0.0}}, {"line": "Ru 3d5/2", "atom": "Ru4", "which_is": "surface Ru bonded to 2 H and 9 Ru, and to Si of the species", "atoms_like_it_with_itself": 2, "bond_lengths_ang": {"H": [1.79, 1.79], "Ru": "2.67 to 2.75", "species Si": [2.32]}, "height_over_the_clean_face's_outermost_heavy_atom_ang": 0.1, "binding_energy_eV": {"r²SCAN": 279.8, "RPBE": 279.8, "PBEsol": 279.76}, "shifts": [{"from": "the substrate's own line", "eV": {"r²SCAN": -0.2, "RPBE": -0.19, "PBEsol": -0.23}, "initial-state_part_in_r²SCAN_eV": -0.28, "final-state_part_in_r²SCAN_eV": 0.08}], "in_r²SCAN": {"bader_charge_without_and_with_the_hole_e": [-0.16, -0.46], "range_of_the_like_atoms'_initial-state_shifts_from_this_one_eV": [0.0, 0.07], "correction_for_the_hole's_images_already_included_eV": 0.0}}], "agreement_of_the_functionals": {"shifts_whose_sign_they_agree_on": 3, "shifts_whose_sign_they_disagree_on": 0, "other_shifts_within_0.1_eV_of_zero_in_one_or_more": 1, "their_mean_span": "0.06 eV, or 4% of the shifts' mean size"}, "clean_face's_top_atoms'_binding_energies_in_r²SCAN_eV": ["Ru bonded to 3 H and 9 Ru, 0.0 Å deep: 279.77", "Ru bonded to 12 Ru, 2.1 Å deep: 280.10"], "structure": {"about": "In Å, with z along the outward normal. The atoms with lines are numbered, and the rest of the species and the slab's nearest atoms follow.", "cell_ang": [[10.788, 0.0, 0.0], [-5.394, 9.343, 0.0], [0.0, 0.0, 20.0]], "atoms": ["Si1 0.00 0.00 0.00", "Cl2 1.26 -0.85 1.41", "Ru3 1.00 1.24 -1.90", "Ru4 -0.34 -1.09 -2.02", "H 0.95 1.38 -0.23", "Cl -1.46 0.83 1.21", "H 1.04 2.89 -1.09", "H 0.96 -1.94 -1.13", "H -1.62 -1.88 -1.05", "H 2.46 0.47 -1.11", "Ru -1.66 -0.32 -4.22", "Ru 1.03 -0.32 -4.20", "Ru -3.03 -1.11 -2.12", "Ru -1.67 1.23 -2.12", "Ru -0.33 3.58 -2.11", "Ru -0.33 -2.67 -4.22", "Ru -1.68 -3.45 -2.11", "Ru 2.39 3.60 -2.11", "Ru 2.41 -1.12 -2.12", "Ru 1.03 -3.47 -2.12", "Ru -0.32 2.00 -4.20", "Ru 3.75 1.23 -2.12", "Ru 2.37 2.01 -4.19", "H -3.08 0.44 -1.11", "H -1.67 2.83 -1.09", "H 3.72 2.79 -1.07", "H -0.31 -4.22 -1.08"]}, "run_times": ["the ground state of a slab in VASP, in PBEsol and then RPBE and then r²SCAN (83 atoms): 1,146 s on 16 vCPUs (AMD EPYC).", "a core hole of a slab in VASP, in PBEsol and then RPBE and then r²SCAN, 4 runs (83 atoms): 1,438 to 2,055 s each on 16 vCPUs (AMD EPYC, Intel Xeon)."]}